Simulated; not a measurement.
{"formula": "NiPd3", "space_group": "Pmm2", "property": "magnetic moments under pressure", "method": {"name": "r²SCAN, from cells of slightly less and more volume with the shape and atoms relaxed, at 0 K", "program": "dft", "known_error": "In our tests of r²SCAN on three strongly magnetic metals, the net moment's fall with pressure was within 12% of the measured one in two of them, but three times too small in YFe₂, and in 29 crystals whose d ln m/d ln V was 1 or more, another meta-GGA found no magnetic order in half, and typically differed by a factor of two in the rest."}, "notes": ["The remaining notes are on the crystal's structure and ground state.", "r²SCAN can give a metal moments that are too large, or that the real one lacks, and can choose the wrong order."], "caution": "Some of these results are doubtful; see the notes after them.", "values": {"log_moment_slope_with_log_volume": 0.22, "hydrostatic_bulk_modulus_GPa": 175}, "structure": {"cell": {"a": 2.723, "b": 4.486, "c": 4.649}, "sites": [["Ni", "1a", 0, 0, 0], ["Pd", "1b", 0, 0.5, 0.3266], ["Pd", "1c", 0.5, 0, 0.4928], ["Pd", "1d", 0.5, 0.5, 0.8326]], "relaxed_in": "r²SCAN", "starting_structure": "a calculated one from the Alexandria database"}, "ground_state": {"method": "r²SCAN", "program": "dft", "energy_above_hull_meV_per_atom": 76, "magnetic_order": "ferromagnetic"}, "notes_on_the_results": {"notes": ["With 2% less and more volume (steps of 0.02 in ln V), and the shape and atoms relaxed, in the same magnetic order, the pressure changes by +3.68 and −3.31 GPa, which is a bulk modulus of 175 GPa. Each 1% of volume changes a by 0.34%, b by 0.34% and c by 0.31%.", "The integral of the spin density's size, which is 0.54 μB per atom, changes by −0.45% when squeezed and by +0.42% when stretched, so d ln m/d ln V is 0.22. The net moment changes by −0.008 and +0.008 μB per formula unit.", "Its elastic constants didn't settle whether the structure is mechanically stable, and these results are for it with its symmetry kept.", "The remaining notes are on the crystal's structure and ground state.", "The crystal lies 76 meV per atom above another structure of this formula, one built by analogy with a form of NiPdPt₂, in space group P4/mmm."]}, "run_times": {"this_property": ["r²SCAN relaxation in a fixed cell, 8 runs (4 atoms, 3,740 k-points, spin-polarised): from 32 s (1 step) to 83 s (3 steps) on 16 vCPUs (Intel Xeon), summing to 8.1 min."]}}